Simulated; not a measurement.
{"material": "amorphous SiO₂/largely crystalline HfO₂ with an oxide layer of 50% Ce and 50% Gd, at 10.9×10¹⁴ cations/cm²", "family": "thinner and thicker dipole layers between amorphous silica and largely crystalline hafnia", "design": {"dopant": "Ce", "codopant": "Gd", "share": 50, "cations": 12}, "added_cations_1e14_per_cm2": {"Ce": 5.44, "Gd": 5.44}, "method": "Learned potentials made this structure. NEP89 quenched the two films, and PET-MAD relaxed them, and then, with every mass set to 25 u, melted the middle of the stack at 5000 K, held it at 3200 K for 4.5 ps, cooled it to 1400 K in 9 ps and then to 100 K, and relaxed it. r²SCAN in VASP at 420 eV (PAW, Γ point, dipole correction) then relaxed it for up to 12 steps, towards 0.12 eV/Å. Atoms tagged 0 stayed where the potentials put them, and those tagged 2 moved as one body. A threshold shift is the vacuum step of a blank, which is the same stack with a layer of HfO₂, less this stack's. The learned potential is poor for open 4f shells, so it melted Y in place of Gd, and only the DFT relaxation tells the two apart. There Gd is trivalent, with its 4f electrons held in the core, so their levels are left out of the gap. Our DFT code has no PAW file of Eu, Gd or Yb with 4f in the core, so VASP calculated these cells. The undoped ones are our DFT code's. The blank's layer has as many cations as this one. What HSE06 adds to the blank is taken from a blank with eight. No cell was tested for whether bonds still join the silica to the hafnia.", "check_against_measurements": "At this dose the method failed its check. With La, Al and Y, mean shifts from the blank were 0.37 V off, where predicting no shift gives 0.29, though the three came out in the measured order. From the stack with no layer, which wasn't the check's zero, they were 0.20 V off. The measured values were interpolated or scaled from other doses, and the other elements and quantities are unchecked at this one. No measured shift was compared for Ce. Measured with Gd alone, in other stacks: about −0.35 V from a cap of unknown dose, though +0.11 V without the gate's silicon overlayer (Caraveo-Frescas et al., Applied Physics Letters, 2012).", "limits": "There is no silicon channel, gate metal or fixed charge, and the layer was put at the interface by hand. The potentials have no explicit long-range electrostatics. PET-MAD's energies favour large dipoles more than r²SCAN's do, so it probably exaggerates differences between layers. The slab's free faces can set its gap. The melt's height is fixed by an assumed volume for each oxide, which the added thickness mostly repeats.", "note": "This is one small glass. Its step scatters from glass to glass by 0.6 to 1.2 V, depending on the layer, so only the mean of many is a prediction. A state's shares are of its weight inside VASP's PAW spheres, and another division would give other shares.", "zero_of_the_shifts": "The blank only adds HfO₂ to HfO₂, which should shift nothing, yet its vacuum step lies 0.41 ± 0.05 V from that of the stack with no layer, for an unknown cause. So the zero of these shifts is unsure by about that much, and those from the blank were mostly more negative than the measured ones.", "threshold_shift_of_all_cells_V": {"mean": -0.702, "standard_error": 0.07, "cells": 125, "mean_from_the_stack_with_no_layer": -0.285}, "r2SCAN": {"vacuum_step_hafnia_less_silica_eV": -1.179, "slab_gap_eV": 1.045, "highest_filled_state_shares": {"O": 0.9, "Si": 0.0, "Hf": 0.08, "Gd": 0.01, "Ce": 0.01}, "lowest_empty_state_shares": {"O": 0.01, "Si": 0.0, "Hf": 0.0, "Gd": 0.0, "Ce": 0.99}, "threshold_shift_V": -0.548, "largest_force_left_eV_per_angstrom": 0.252, "dopants": {"Ce": {"effective_coordination_number": 4.83, "oxygen_bond_angstrom": 2.233, "share_of_its_oxygens_on_Si": 0.26, "share_of_its_oxygens_on_Hf": 0.56}, "Gd": {"effective_coordination_number": 5.45, "oxygen_bond_angstrom": 2.296, "share_of_its_oxygens_on_Si": 0.33, "share_of_its_oxygens_on_Hf": 0.57}}, "Si_O_Si_bridges": 42, "oxygens_on_one_Si": 12, "O_O_bonds": 0}, "structure_from_the_learned_potentials": {"cell_angstrom": [10.5, 10.5, 31.0], "elements": "O O O Si O Si Si Si Si O O O Si O O Si O O Si O Si O O Si O Si O Si O Si O O O O O Si O O Si O Si O O O O O O Si O O O O O O O Si O Si Si Si Si O Si O O O O O Si O O O O Hf O Hf Hf O O O O O O O O O Hf Hf O O O Hf O Hf O O O O Hf O Hf O O O Hf O Hf Hf O O O O Hf Hf Hf O Hf Hf O Hf O O O Hf Hf Hf O O O Hf O Hf O O O O O O O O Hf O O O O Gd Gd Ce O O O O O Ce O Gd O O Ce Gd O Ce O O Ce O Gd O O O O Ce O Gd O O O", "tags": "101001111001011111000011000010001111110101010010000100011110101101010100221221221222211121211122222122112111212212211112111122121221112121111222111111111111111111111111111111111", "positions_angstrom": [[2.354, 2.559, 12.636], [8.64, 5.703, 7.745], [1.775, 9.672, 9.288], [5.654, 4.928, 6.935], [6.681, 10.021, 9.044], [5.394, 0.464, 9.009], [2.808, 5.98, 15.606], [3.875, 6.503, 10.969], [1.621, 4.817, 9.482], [6.353, 4.644, 8.382], [8.553, 8.902, 7.627], [0.595, 3.383, 17.081], [1.719, 0.686, 8.726], [3.665, 2.58, 15.199], [7.233, 0.768, 11.918], [7.972, 9.849, 11.782], [4.274, 9.774, 8.84], [8.96, 9.631, 13.02], [2.967, 1.622, 6.157], [2.766, 3.223, 5.846], [8.082, 9.222, 9.124], [2.188, 3.916, 8.215], [7.723, 7.662, 9.633], [1.979, 1.219, 11.737], [8.873, 7.211, 5.598], [7.969, 4.474, 8.592], [9.904, 9.843, 5.586], [2.728, 4.519, 6.799], [1.727, 8.629, 17.996], [0.227, 0.651, 6.127], [0.451, 7.987, 6.967], [4.494, 1.259, 5.663], [6.867, 4.928, 17.294], [8.863, 9.857, 10.385], [8.559, 4.705, 10.05], [3.069, 8.75, 9.227], [1.767, 1.552, 10.111], [6.472, 4.463, 13.857], [8.563, 2.838, 6.204], [0.488, 0.723, 12.284], [8.208, 5.837, 6.174], [5.177, 1.274, 10.394], [2.876, 1.287, 7.751], [5.356, 6.738, 10.314], [8.455, 3.114, 7.818], [5.592, 3.574, 6.07], [8.816, 3.959, 12.359], [9.53, 8.482, 6.413], [0.432, 0.506, 7.742], [6.58, 5.996, 6.127], [1.726, 0.815, 5.465], [3.211, 7.997, 10.683], [4.114, 5.325, 7.061], [0.811, 6.047, 8.754], [7.326, 1.817, 5.788], [9.736, 4.764, 11.235], [2.997, 0.015, 12.027], [5.978, 1.779, 11.716], [6.809, 7.212, 10.879], [1.43, 6.865, 7.502], [0.016, 10.042, 13.295], [1.761, 5.754, 6.35], [7.25, 4.408, 12.432], [0.545, 4.104, 10.463], [8.563, 4.352, 5.518], [3.95, 6.376, 12.57], [5.712, 1.647, 7.902], [2.958, 5.346, 10.29], [5.797, 2.002, 6.331], [6.905, 8.579, 11.825], [2.737, 7.598, 8.132], [9.898, 2.016, 5.823], [8.252, 3.024, 23.722], [9.725, 10.022, 25.106], [2.825, 9.933, 20.357], [9.727, 3.023, 25.107], [1.888, 8.272, 24.003], [6.105, 10.35, 19.666], [0.521, 4.771, 25.474], [3.001, 6.522, 23.719], [10.326, 9.535, 19.866], [5.722, 6.524, 23.525], [8.58, 1.274, 25.535], [3.329, 4.773, 25.533], [8.25, 6.526, 23.723], [1.089, 0.699, 17.006], [2.938, 3.118, 21.024], [8.241, 9.893, 20.529], [0.52, 8.273, 25.477], [3.723, 6.136, 20.042], [5.721, 10.023, 23.526], [1.056, 10.108, 21.315], [9.648, 0.763, 21.46], [5.182, 6.256, 21.387], [0.475, 3.022, 23.519], [5.769, 1.272, 25.482], [3.003, 3.023, 23.718], [8.581, 8.275, 25.535], [4.475, 3.022, 25.109], [1.802, 4.666, 21.879], [7.138, 1.274, 24.01], [3.328, 1.274, 25.532], [4.405, 7.768, 18.154], [1.661, 1.55, 21.863], [7.14, 4.774, 24.009], [6.293, 6.217, 19.728], [0.512, 6.325, 21.442], [6.796, 1.647, 18.234], [0.472, 10.022, 23.52], [9.707, 4.774, 21.643], [0.473, 6.523, 23.52], [8.582, 4.775, 25.534], [5.157, 10.14, 21.416], [7.136, 8.274, 24.012], [1.89, 4.771, 24.003], [1.295, 6.511, 19.549], [1.405, 9.402, 16.136], [1.298, 4.606, 18.458], [10.313, 8.108, 16.206], [4.472, 10.022, 25.11], [9.372, 7.009, 20.532], [0.562, 3.026, 19.829], [6.875, 4.855, 21.9], [3.006, 7.994, 19.544], [1.889, 1.273, 24.003], [9.726, 6.523, 25.106], [4.485, 8.218, 21.255], [5.77, 4.772, 25.479], [2.896, 10.132, 14.973], [4.473, 6.521, 25.109], [5.724, 3.022, 23.525], [6.13, 2.908, 21.325], [8.112, 8.588, 18.852], [4.4, 1.636, 21.302], [3.328, 8.273, 25.531], [7.07, 8.772, 21.769], [0.52, 1.274, 25.474], [5.168, 8.875, 14.094], [10.253, 6.073, 11.988], [4.497, 4.257, 21.54], [10.057, 2.755, 21.557], [3.0, 10.023, 23.719], [8.249, 10.024, 23.722], [5.768, 8.273, 25.484], [0.851, 8.649, 13.235], [4.778, 5.322, 18.227], [0.153, 6.653, 14.05], [10.075, 7.785, 18.352], [1.942, 4.96, 14.632], [4.403, 5.708, 15.379], [8.237, 3.024, 20.572], [0.158, 0.121, 14.788], [9.736, 5.414, 18.202], [8.194, 5.192, 19.997], [1.49, 8.168, 21.872], [3.14, 8.677, 13.159], [9.943, 3.178, 14.746], [2.568, 5.593, 17.181], [3.993, 3.823, 13.664], [4.811, 0.506, 14.919], [8.688, 6.053, 14.803], [6.295, 7.021, 14.44], [5.162, 1.787, 13.106], [6.388, 3.356, 11.488], [8.52, 4.448, 16.193], [6.81, 7.774, 16.123], [6.194, 8.881, 17.884], [7.171, 6.019, 11.948], [2.28, 7.45, 15.143], [3.006, 3.716, 19.122], [5.892, 3.1, 19.286], [1.112, 2.294, 15.099], [8.278, 2.456, 17.169], [10.176, 1.654, 18.235], [6.884, 1.076, 21.897], [8.35, 0.725, 18.986], [5.899, 0.455, 16.886]]}, "structure_after_r2SCAN": {"cell_angstrom": [10.5, 10.5, 31.0], "elements": "O O O Si O Si Si Si Si O O O Si O O Si O O Si O Si O O Si O Si O Si O Si O O O O O Si O O Si O Si O O O O O O Si O O O O O O O Si O Si Si Si Si O Si O O O O O Si O O O O Hf O Hf Hf O O O O O O O O O Hf Hf O O O Hf O Hf O O O O Hf O Hf O O O Hf O Hf Hf O O O O Hf Hf Hf O Hf Hf O Hf O O O Hf Hf Hf O O O Hf O Hf O O O O O O O O Hf O O O O Gd Gd Ce O O O O O Ce O Gd O O Ce Gd O Ce O O Ce O Gd O O O O Ce O Gd O O O", "tags": "101001111001011111000011000010001111110101010010000100011110101101010100221221221222211121211122222122112111212212211112111122121221112121111222111111111111111111111111111111111", "positions_angstrom": [[2.26, 2.617, 12.597], [8.64, 5.703, 7.745], [1.78, 9.681, 9.303], [5.654, 4.928, 6.935], [6.681, 10.021, 9.044], [5.389, 0.459, 8.991], [2.702, 6.08, 15.47], [3.871, 6.49, 10.917], [1.606, 4.805, 9.476], [6.353, 4.644, 8.382], [8.553, 8.902, 7.627], [0.454, 3.47, 16.942], [1.719, 0.686, 8.726], [3.532, 2.687, 15.111], [7.171, 0.825, 11.891], [7.892, 9.897, 11.748], [4.276, 9.762, 8.825], [8.868, 9.683, 12.996], [2.967, 1.622, 6.157], [2.766, 3.223, 5.846], [8.082, 9.222, 9.124], [2.188, 3.916, 8.215], [7.735, 7.662, 9.626], [1.92, 1.272, 11.698], [8.873, 7.211, 5.598], [7.969, 4.474, 8.592], [9.904, 9.843, 5.586], [2.728, 4.519, 6.799], [1.541, 8.759, 17.844], [0.227, 0.651, 6.127], [0.451, 7.987, 6.967], [4.494, 1.259, 5.663], [6.692, 5.122, 16.864], [8.837, 9.882, 10.386], [8.554, 4.7, 10.039], [3.067, 8.752, 9.216], [1.761, 1.592, 10.074], [6.383, 4.489, 13.765], [8.563, 2.838, 6.204], [0.403, 0.772, 12.159], [8.208, 5.837, 6.174], [5.135, 1.294, 10.354], [2.876, 1.287, 7.751], [5.335, 6.759, 10.248], [8.455, 3.114, 7.818], [5.592, 3.574, 6.07], [8.781, 4.032, 12.349], [9.53, 8.482, 6.413], [0.432, 0.506, 7.742], [6.58, 5.996, 6.127], [1.726, 0.815, 5.465], [3.191, 7.985, 10.67], [4.114, 5.325, 7.061], [0.811, 6.047, 8.754], [7.326, 1.817, 5.788], [9.719, 4.794, 11.207], [2.953, 0.086, 12.019], [5.939, 1.855, 11.644], [6.772, 7.25, 10.843], [1.43, 6.865, 7.502], [-0.07, 10.119, 13.195], [1.761, 5.754, 6.35], [7.208, 4.46, 12.369], [0.538, 4.109, 10.478], [8.563, 4.352, 5.518], [3.962, 6.317, 12.514], [5.712, 1.647, 7.902], [2.954, 5.326, 10.27], [5.797, 2.002, 6.331], [6.817, 8.636, 11.758], [2.737, 7.598, 8.132], [9.898, 2.016, 5.823], [8.107, 3.187, 23.454], [9.581, 10.186, 24.838], [2.718, 10.095, 20.154], [9.582, 3.186, 24.838], [1.743, 8.436, 23.735], [5.929, 10.545, 19.472], [0.376, 4.934, 25.206], [2.856, 6.686, 23.451], [10.182, 9.683, 19.667], [5.577, 6.688, 23.257], [8.435, 1.438, 25.267], [3.184, 4.936, 25.265], [8.105, 6.69, 23.454], [0.995, 0.817, 16.863], [2.8, 3.272, 20.823], [8.092, 10.045, 20.367], [0.376, 8.437, 25.209], [3.552, 6.281, 19.843], [5.576, 10.187, 23.257], [0.934, 10.264, 21.079], [9.53, 0.954, 21.186], [5.043, 6.417, 21.13], [0.33, 3.186, 23.25], [5.624, 1.436, 25.214], [2.858, 3.187, 23.45], [8.436, 8.439, 25.267], [4.33, 3.185, 24.841], [1.662, 4.83, 21.639], [6.994, 1.438, 23.742], [3.183, 1.437, 25.264], [4.2, 7.884, 17.918], [1.532, 1.699, 21.624], [6.995, 4.938, 23.74], [6.123, 6.35, 19.453], [0.386, 6.473, 21.207], [6.644, 1.754, 18.082], [0.327, 10.185, 23.251], [9.559, 4.942, 21.426], [0.328, 6.687, 23.252], [8.437, 4.939, 25.266], [4.951, 10.318, 21.179], [6.992, 8.438, 23.744], [1.746, 4.935, 23.735], [1.133, 6.627, 19.317], [1.3, 9.489, 15.988], [1.134, 4.726, 18.293], [10.22, 8.197, 15.988], [4.327, 10.186, 24.841], [9.248, 7.147, 20.324], [0.411, 3.219, 19.66], [6.731, 5.019, 21.639], [2.856, 8.112, 19.34], [1.744, 1.437, 23.734], [9.581, 6.687, 24.838], [4.359, 8.371, 20.977], [5.625, 4.936, 25.211], [2.796, 10.21, 14.878], [4.328, 6.685, 24.841], [5.58, 3.186, 23.256], [5.982, 3.075, 21.086], [7.946, 8.678, 18.769], [4.261, 1.81, 21.07], [3.183, 8.436, 25.263], [6.93, 8.883, 21.56], [0.376, 1.438, 25.206], [5.104, 8.882, 14.064], [10.202, 6.161, 11.869], [4.366, 4.414, 21.29], [9.889, 2.932, 21.356], [2.855, 10.187, 23.451], [8.104, 10.188, 23.454], [5.624, 8.436, 25.216], [0.777, 8.738, 13.133], [4.615, 5.336, 17.998], [0.042, 6.752, 13.944], [9.895, 7.921, 18.146], [1.882, 5.067, 14.456], [4.298, 5.783, 15.313], [8.089, 3.172, 20.33], [0.083, 0.23, 14.675], [9.58, 5.54, 17.988], [8.061, 5.366, 19.779], [1.366, 8.315, 21.602], [3.105, 8.689, 13.078], [9.864, 3.278, 14.635], [2.369, 5.702, 17.014], [3.905, 3.931, 13.565], [4.733, 0.556, 14.768], [8.509, 6.177, 14.604], [6.31, 7.019, 14.478], [5.094, 1.932, 13.009], [6.405, 3.405, 11.377], [8.464, 4.492, 16.015], [6.89, 7.992, 16.034], [6.032, 8.994, 17.751], [7.13, 6.062, 11.898], [2.208, 7.559, 15.03], [2.85, 3.846, 18.928], [5.745, 3.28, 19.046], [1.059, 2.355, 15.041], [8.15, 2.618, 17.11], [10.051, 1.711, 18.165], [6.749, 1.23, 21.642], [8.177, 0.762, 18.755], [5.799, 0.606, 16.713]]}, "run_times": ["melt and quench of 2 cells with the learned potential PET-MAD, 64 runs (177 atoms): 2,506 to 5,642 s each on 4 vCPUs (AMD EPYC, Intel Xeon).", "r²SCAN relaxation in VASP, 128 runs (177 atoms): 2,319 to 20,330 s each on 16 vCPUs (AMD EPYC, Intel Xeon).", "HSE06 single point in VASP, 4 runs (177 atoms): 1,984 to 5,320 s each on 16 vCPUs (AMD EPYC)."]}